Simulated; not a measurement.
{"formula": "TeO2", "space_group": "P4_12_12", "property": "point defect", "of": {"defect": "O vacancy"}, "method": {"name": "r²SCAN supercell at one k-point, searched from several starting structures in PBEsol, corrected for its size, and set against HSE06's band edges, with the energies of the states that are stable or nearly so from a larger supercell of 96 atoms", "program": "VASP 6.6.1, with our DFT code for the band edges and the permittivity, and pydefect 0.10.1 for the correction", "known_error": "Seven anion vacancies' levels were 0.6 eV from measured ones on average; formation energies were 0.5 eV off for Schottky and Frenkel pairs, nearly all in halides, and a like calculation of neutral oxygen vacancies was 0.8 eV off; those tests had no larger supercell."}, "notes": ["Charges from +2 to −4 were calculated, in a supercell of 48 atoms whose images lie 9.7 Å apart. There, at one mean-value k-point, away from Γ, VASP relaxed 20 defect structures with PBEsol, and then, with r²SCAN, the best at each charge that the defect held. A relaxation stops, often at its first step in the second functional, once it is predicted to gain under 4 meV more in the first or 8 meV in the second, and that gain is counted. One that runs out of steps may have up to 50 meV left. The size correction (after Kumagai and Oba) uses a static permittivity of 20 to 24 by axis.", "A charge more negative than −2 would be unusual for this defect, and isn't counted. Its last electrons may be trapped on the host's atoms beside it. Whether a charge more negative than 0 is stable isn't known, since that turns on an energy that this method can't give.", "The remaining notes are on the crystal's structure and ground state.", "The gap in r²SCAN is typically 20 to 30% too narrow, by our tests."], "caution": "Some of these results are doubtful; see the notes after them.", "values": {"host_band_gap_eV": 4.16, "stable_charges": [2, 0], "further_charges_may_be_stable": true, "transition_levels": [{"charges": "+2/0", "above_valence_band_eV": 1.86, "below_conduction_band_eV": 2.29}], "formation_energy_with_fermi_level_at_valence_band_top_eV": {"+2": -2.64, "+1": -0.68, "0": 1.09}, "formation_energy_with_fermi_level_in_mid_gap_eV": 1.09, "growth_for_these_energies": {"favours_the_defect": "most", "chemical_potentials_from_elements_at_0_K_eV": {"O": -1.58}, "in_equilibrium_with": ["elemental Te"]}, "opposite_growth": {"chemical_potentials_from_elements_at_0_K_eV": {"O": -1.1}, "in_equilibrium_with": ["O₂ gas at 1000 K and 1 bar"], "adds_to_formation_energy_eV": 0.49}, "capture_of_a_carrier": {"charge_before": 2, "captures": "electron", "zero_phonon_line_eV": 2.2, "relaxation_energy_eV": 1.46, "mean_phonon_energy_meV": 29, "huang_rhys_factor": 51.2, "classical_barrier_to_nonradiative_capture_eV": 0.09, "emission_peak_if_radiative_eV": 0.73, "emission_width_at_300_K_eV": 0.68}}, "structure": {"cell": {"a": 4.845, "c": 7.704}, "sites": [["Te", "4a", 0.0299, 0.0299, 0], ["O", "8b", 0.1388, 0.262, 0.184]], "relaxed_in": "r²SCAN", "starting_structure": "a measured one from the Crystallography Open Database"}, "ground_state": {"method": "r²SCAN", "program": "our DFT code", "energy_above_hull_meV_per_atom": 0, "magnetic_order": "none"}, "notes_on_the_results": {"notes": ["Aligned by the mean electrostatic potential, HSE06's valence-band top lies 0.50 eV below r²SCAN's, and its conduction-band bottom 0.25 eV above r²SCAN's, whose gap is 3.41 eV with the supercell's settings. These values leave out spin–orbit coupling, which narrows the ground state's gap by 0.09 eV. Unless it is said below, a deep level stays put while those edges move, so its depth changes by that edge's shift.", "With r²SCAN, VASP also relaxed the states that are stable or nearly so in a larger supercell, of 96 atoms whose images lie 12.4 Å apart, and corrected them likewise. That changed their energies by 0.00 eV at +2, +0.08 eV at +1, +0.05 eV at 0, +0.08 eV at −1, +0.15 eV at −2, +0.09 eV at −3 and +0.08 eV at −4. The results include those changes, while the structures, the relaxation that follows a capture and any other state's energy are the first cell's. Counting from the valence-band top, the first cell alone gave (+2/0) at 1.84 eV; (0/−4) at 3.07 eV. Not all of that is settled.", "The level (+2/0) takes more than one electron at once, but there the charge +1 lies 0.09 eV higher, so near that a negative U isn't shown.", "At a charge of +2, its 2 nearest Te (at first 1.88 to 2.13 Å away) move by 0.2 to 0.7 Å outwards. At a charge of 0, its 2 nearest Te (at first 1.88 to 2.13 Å away) move by up to 0.2 Å inwards. At a charge of −4, one Te atom nearby moves 1.5 Å towards the site, and then has 1 O at 2.35 Å and 1 Te at 2.75 Å.", "At a charge of −2 it or the atoms near it can rearrange, but the best such structure that was found misses being stable by 0.17 eV where it comes nearest: one Te atom nearby moves 1.1 Å towards the site, and then has 2 O at 1.96 to 2.12 Å.", "At a charge of +2 the defect can capture an electron from the conduction-band bottom, which frees 2.20 eV. The atoms then move, by 9.2 amu^½ Å in mass-weighted distance, and give 1.46 eV to phonons, so the emission peaks at 0.73 eV. Of that relaxation, 0.20 eV is the correction for the cell's size, mostly for the ions' polarisation beyond it. The motion and its forces are only those within the cell. By the forces that set off that motion, the phonons' mean energy is 29 meV, and so the Huang–Rhys factor is 51. That makes the band 0.48 eV wide at half its height in the cold, and 0.68 eV at 300 K. The two states' parabolas cross 0.09 eV up, which is the classical barrier to capture without light. Any error in HSE06's gap passes into these energies. This capture is at the level (+2/+1), 1.96 eV above the valence-band top and 2.20 eV below the conduction-band bottom. That isn't among the levels above, since the state at a charge of +1 misses being stable by 0.09 eV where it comes nearest. In that state, with one unpaired electron and 58% of the atoms' spin on one Te, its 2 nearest Te (at first 1.88 to 2.13 Å away) move by up to 0.2 Å outwards and 0.1 Å inwards. Stiff modes rule the phonons' mean energy, so the Huang–Rhys factor is a lower bound. The electron is taken from its band's edge, though by this method it first traps itself in this crystal, by 0.48 eV, which would lower the zero-phonon line by as much. In our tests in GaN, this method's emission peaks were 0.15 to 0.9 eV too low.", "These numbers aren't settled, and are only for information. With the Fermi level at the valence-band top, the formation energy came out at 4.51 eV at a charge of −1, 7.41 eV at −2, 10.73 eV at −3 and 13.39 eV at −4. Counted from the valence-band top, the runs put the level (0/−4) at 3.08 eV.", "O₂ is taken as no richer than at 1000 K and 1 bar, and all else is at 0 K. With the Fermi level less than 1.32 eV above the valence-band top its energy is below zero, so it would form until it had pushed the Fermi level back.", "Only the nearest neighbours are listed, so longer bonds may be left out. HSE06 often makes so wide a gap too narrow, by a few tenths of an eV or, in the widest, by over 2 eV, so levels may lie further from one edge or both than is given, and one just inside the true gap may be missed. The edges' error also passes into the formation energies of charged states, and of those with a shallow or localised carrier.", "Another form of this crystal is 1 meV per atom lower, so this one may be unstable to a distortion that this supercell can't hold."]}, "run_times": {"this_property": ["Our DFT code, r²SCAN single point (12 atoms, 75 k-points): 4 s on 4 vCPUs (AMD EPYC).", "Our DFT code, HSE06 single point with band energies (12 atoms, 32 k-points, bands at 2 k-points): 31 s on 16 vCPUs (Intel Xeon).", "Our DFT code, r²SCAN single point with band energies (12 atoms, 108 k-points, bands at 4 k-points): 9 s on 4 vCPUs (Intel Xeon).", "Our DFT code, r²SCAN DFPT Γ-point phonons, permittivity and Born charges with their ground state (12 atoms, 75 k-points, 75-point k-mesh for the density and further k-points of its own for the field's response): 18 s on 16 vCPUs (AMD EPYC).", "pydefect, finite-size charge corrections, 30 runs: 1 to 2 s each on 4 vCPUs (AMD EPYC), summing to 58 s.", "Its runs, timed or not, include those on the perfect crystal, and any on an element, but not those behind its hull of competing phases."]}}